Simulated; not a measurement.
{"formula": "Sr2YbAsCl3", "space_group": "P4/mmm", "property": "Bader charges", "method": {"name": "r²SCAN+rVV10, with Bader's analysis of the density", "program": "our DFT code", "known_error": "In our tests on over 100 crystals, our DFT code's and VASP's mean charges of an element differed by 0.01 e in the median, and by about 0.3 e at most, in perchlorates, where our DFT code's match a calculation with all the electrons."}, "notes": ["A Bader charge is not an oxidation state: in a salt it's usually smaller, and in an alloy it also counts how the atoms share the space.", "Our own script averages the atoms' charges, and gives any maximum of the density on a bond between two like atoms of a non-metal or metalloid to those atoms.", "The values leave out spin–orbit coupling.", "The remaining notes are on the crystal's structure and ground state.", "r²SCAN binds trivalent Yb too weakly, by about 0.6 eV for each Yb atom beyond its usual error, and divalent YbCl₂ by 0.4, in our tests against measurement.", "r²SCAN puts ytterbium's filled 4f states too high, so the real gap may be much wider than r²SCAN's.", "With spin–orbit coupling a gap in r²SCAN+rVV10 is usually too narrow, so it needn't be nearer the real one than the gap without."], "structure": {"cell": {"a": 5.981, "c": 5.833}, "sites": [["Sr", "2e", 0, 0.5, 0.5], ["Yb", "1a", 0, 0, 0], ["As", "1b", 0, 0, 0.5], ["Cl", "1d", 0.5, 0.5, 0.5], ["Cl", "2f", 0, 0.5, 0]], "relaxed_in": "r²SCAN+rVV10", "starting_structure": "a calculated one from the Open Quantum Materials Database"}, "values": {"mean_charges_e": {"Sr": 1.51, "Yb": 1.51, "As": -1.98, "Cl": -0.85}, "mean_basin_volumes_Å3": {"Sr": 18.8, "Yb": 18.7, "As": 41.9, "Cl": 35.6}}, "ground_state": {"method": "r²SCAN+rVV10", "program": "our DFT code", "energy_above_hull_meV_per_atom": 83, "magnetic_order": "none"}, "notes_on_the_results": {"notes": ["The remaining notes are on the crystal's structure and ground state.", "Spin–orbit coupling takes the ground state's density of states at the Fermi level from 0.00 to 1.53 per eV per atom."]}, "run_times": {"this_property": ["Our DFT code, r²SCAN+rVV10 single point with Bader charges (7 atoms, 200 k-points): 29 s on 4 vCPUs (Intel Xeon)."]}}